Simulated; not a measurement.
{"material": "amorphous Si₀.₇Zr₀.₃O₂ on monolayer WS₂", "family": "amorphous insulators on monolayer channels", "design": {"channel": "WS2", "host": "Si", "guest": "Zr", "share": 0.3, "nitrogen": 0}, "what": "one cell of amorphous Si₀.₇Zr₀.₃O₂", "formula": "Zr11O74Si26", "method": "Quenched from the melt with the learned potential PET-MAD, which also gave the vibrations, and relaxed with its cell in r²SCAN (our DFT code). The gap with vibrations is from one snapshot, so its difference from the gap at rest is noisy. A gap is at Γ. It passes over one filled level for every 20 anions, and up to as many empty ones that are spread over fewer than ten atoms. The optical permittivity is from r²SCAN in VASP.", "check_against_measurements": {"summary": "This method failed its check, against 20 barriers for holes by photoemission on MoS₂ and WS₂ of one or more layers. A change of insulator was 1.31 eV off (root mean square), where 0.5 was allowed and predicting no change gives 1.28. The values were 1.0 eV off, and the worst, one each of TiO₂ and ZnO, 2.5 eV. Three changes of channel on silica were 0.95 eV off, against 0.57. Six conduction edges by internal photoemission were from 0.4 eV too low to 1.4 eV too high. These figures are from before hydrogen was tethered to the anions in the melt. The channel's gap, which the barrier for electrons subtracts, is unchecked, as are the density, the permittivity and the bonds.", "properties": {}}, "caveats": ["By our own rule, a cell is partly crystallised if its cations' strongest Bragg peak is over half a perfect crystal's. Glassy ones have 0.15 to 0.4 of it, and some lie between.", "The hybrid's gaps of these glasses can miss those of real films by about 2 eV either way. Silica's is 9.9 eV against a measured 8.9 (Afanas'ev and Stesmans, 2000)."], "quench_ps": 13.8, "partly_crystallised": false, "density_g_cm3": 2.778, "optical_permittivity_zz": 2.51, "gap_ev": {"r2scan": 4.976, "hse06": 6.13, "dielectric_dependent_pbe0": 8.403, "dielectric_dependent_pbe0_with_vibrations": 7.965}, "cations": {"Si": {"anions_around": 4.0, "median_bond_angstrom": 1.62}, "Zr": {"anions_around": 5.636, "median_bond_angstrom": 2.06}}, "largest_force_left_ev_angstrom": 0.035, "structure_from_learned_potential": {"lattice_angstrom": [[12.035, 0.0, 0.0], [0.0, 12.035, 0.0], [0.0, 0.0, 12.035]], "sites_fractional": [["O", 0.3346, 0.5682, 0.4683], ["O", 0.8825, 0.7489, 0.7219], ["O", 0.8723, 0.8002, 0.9396], ["Si", 0.9969, 0.0993, 0.1252], ["O", 0.5192, 0.1867, 0.0559], ["Zr", 0.581, 0.9107, 0.8359], ["Si", 0.5952, 0.2962, 0.0625], ["O", 0.2598, 0.6647, 0.272], ["O", 0.4077, 0.7385, 0.6169], ["O", 0.2748, 0.1794, 0.1805], ["O", 0.5401, 0.2132, 0.6181], ["O", 0.2623, 0.2499, 0.9579], ["O", 0.285, 0.8872, 0.2203], ["O", 0.8289, 0.7637, 0.3249], ["O", 0.5719, 0.5721, 0.5085], ["Zr", 0.7843, 0.6052, 0.0122], ["Si", 0.9962, 0.0356, 0.7009], ["Zr", 0.2276, 0.0533, 0.5369], ["O", 0.0594, 0.3178, 0.314], ["Zr", 0.3322, 0.0469, 0.2637], ["O", 0.92, 0.6931, 0.1228], ["Si", 0.4012, 0.8378, 0.5324], ["Si", 0.9243, 0.816, 0.0642], ["Si", 0.9462, 0.8121, 0.8191], ["O", 0.2259, 0.4524, 0.3218], ["O", 0.2417, 0.1812, 0.6374], ["O", 0.4816, 0.0287, 0.1941], ["O", 0.4228, 0.5225, 0.2654], ["Si", 0.4951, 0.0522, 0.0619], ["O", 0.0782, 0.8132, 0.2914], ["O", 0.0351, 0.1425, 0.7823], ["O", 0.065, 0.3538, 0.8953], ["Si", 0.6055, 0.6389, 0.812], ["O", 0.0642, 0.0044, 0.191], ["O", 0.1803, 0.0121, 0.3713], ["O", 0.4089, 0.18, 0.7983], ["Zr", 0.4437, 0.5747, 0.6042], ["O", 0.8649, 0.9001, 0.1468], ["Si", 0.2121, 0.2381, 0.0788], ["O", 0.4936, 0.5852, 0.7677], ["O", 0.6746, 0.0889, 0.4847], ["Si", 0.5457, 0.4953, 0.2188], ["O", 0.6841, 0.6623, 0.7028], ["O", 0.0654, 0.7518, 0.8481], ["O", 0.7164, 0.2719, 0.1203], ["Zr", 0.0854, 0.6884, 0.1888], ["Si", 0.316, 0.5496, 0.3408], ["Si", 0.0711, 0.9491, 0.3161], ["Si", 0.6865, 0.287, 0.8357], ["O", 0.9678, 0.9401, 0.7946], ["O", 0.1435, 0.6408, 0.0265], ["O", 0.2519, 0.8271, 0.9532], ["Zr", 0.8372, 0.0569, 0.4615], ["O", 0.8905, 0.0541, 0.6217], ["Si", 0.3197, 0.9399, 0.9134], ["Si", 0.8148, 0.3605, 0.1428], ["O", 0.5206, 0.8874, 0.4932], ["O", 0.3698, 0.0146, 0.0161], ["O", 0.8518, 0.3581, 0.2717], ["O", 0.6811, 0.5652, 0.8985], ["O", 0.4648, 0.4085, 0.6213], ["O", 0.6726, 0.8172, 0.1803], ["O", 0.4573, 0.7624, 0.2378], ["O", 0.6628, 0.3774, 0.5146], ["Si", 0.7511, 0.7059, 0.4199], ["Si", 0.5863, 0.7308, 0.2379], ["O", 0.2319, 0.0198, 0.8493], ["O", 0.7717, 0.5723, 0.4358], ["O", 0.7069, 0.8805, 0.7241], ["O", 0.9251, 0.3435, 0.0616], ["O", 0.9214, 0.0847, 0.0155], ["Zr", 0.5273, 0.0482, 0.517], ["O", 0.97, 0.9727, 0.3966], ["Si", 0.1271, 0.4099, 0.2461], ["Zr", 0.2448, 0.1742, 0.8037], ["O", 0.53, 0.022, 0.6929], ["O", 0.5955, 0.6134, 0.1674], ["O", 0.9, 0.2075, 0.4289], ["O", 0.0996, 0.9994, 0.6233], ["O", 0.6234, 0.4583, 0.3205], ["O", 0.6591, 0.3596, 0.727], ["O", 0.9307, 0.1675, 0.2188], ["Zr", 0.0388, 0.4628, 0.0068], ["O", 0.7681, 0.7738, 0.5347], ["O", 0.4179, 0.8978, 0.8369], ["Si", 0.9351, 0.2617, 0.3149], ["O", 0.0607, 0.8289, 0.0549], ["Si", 0.5805, 0.346, 0.6177], ["O", 0.92, 0.5509, 0.943], ["O", 0.5845, 0.9888, 0.9844], ["O", 0.3335, 0.8061, 0.4184], ["O", 0.7722, 0.4843, 0.1156], ["O", 0.1699, 0.3653, 0.1228], ["Si", 0.1384, 0.761, 0.9598], ["Si", 0.5217, 0.1479, 0.7381], ["Zr", 0.9589, 0.2176, 0.9148], ["Si", 0.66, 0.4936, 0.4456], ["O", 0.5345, 0.3969, 0.1292], ["Si", 0.3351, 0.7849, 0.2872], ["O", 0.6237, 0.3422, 0.9402], ["O", 0.6271, 0.718, 0.3647], ["O", 0.3859, 0.0887, 0.417], ["O", 0.6296, 0.165, 0.8163], ["O", 0.3365, 0.9449, 0.586], ["O", 0.5948, 0.7544, 0.8818], ["Si", 0.7801, 0.8697, 0.251], ["O", 0.8171, 0.2683, 0.8568], ["O", 0.0912, 0.1766, 0.0603], ["Si", 0.7567, 0.7701, 0.6696], ["O", 0.7596, 0.9731, 0.3268], ["O", 0.0564, 0.5187, 0.2017]]}, "structure_after_r2scan": {"lattice_angstrom": [[12.111, -0.312, -0.083], [-0.312, 12.288, -0.14], [-0.083, -0.14, 11.73]], "sites_fractional": [["O", 0.345, 0.5783, 0.471], ["O", 0.8692, 0.745, 0.7243], ["O", 0.8737, 0.8006, 0.9434], ["Si", 0.9942, 0.1009, 0.1249], ["O", 0.5146, 0.19, 0.0434], ["Zr", 0.5719, 0.912, 0.8309], ["Si", 0.5935, 0.2978, 0.0609], ["O", 0.2635, 0.6671, 0.2681], ["O", 0.4481, 0.748, 0.6138], ["O", 0.274, 0.1828, 0.1783], ["O", 0.5346, 0.2194, 0.6181], ["O", 0.2566, 0.2518, 0.9549], ["O", 0.2934, 0.8848, 0.2171], ["O", 0.8261, 0.7631, 0.3299], ["O", 0.5806, 0.571, 0.5077], ["Zr", 0.7799, 0.5988, 0.0333], ["Si", 0.0023, 0.0269, 0.7009], ["Zr", 0.2374, 0.0389, 0.5363], ["O", 0.0605, 0.3217, 0.3135], ["Zr", 0.3317, 0.0491, 0.2542], ["O", 0.9194, 0.6923, 0.1281], ["Si", 0.4223, 0.8415, 0.5282], ["Si", 0.928, 0.8129, 0.0702], ["Si", 0.9423, 0.8089, 0.8201], ["O", 0.2222, 0.4635, 0.3299], ["O", 0.2537, 0.1693, 0.6345], ["O", 0.4856, 0.0425, 0.1953], ["O", 0.418, 0.5257, 0.2583], ["Si", 0.4945, 0.0584, 0.0584], ["O", 0.0782, 0.8179, 0.2895], ["O", 0.0424, 0.1362, 0.7829], ["O", 0.0577, 0.3556, 0.8984], ["Si", 0.588, 0.6462, 0.83], ["O", 0.0657, 0.0088, 0.1836], ["O", 0.1837, 0.0096, 0.3663], ["O", 0.4123, 0.1668, 0.8054], ["Zr", 0.4557, 0.5814, 0.6083], ["O", 0.8734, 0.8963, 0.1554], ["Si", 0.2095, 0.2449, 0.0805], ["O", 0.476, 0.5865, 0.7829], ["O", 0.6871, 0.1095, 0.4798], ["Si", 0.5371, 0.4924, 0.2119], ["O", 0.6643, 0.6622, 0.7153], ["O", 0.0581, 0.7486, 0.8447], ["O", 0.705, 0.2726, 0.1337], ["Zr", 0.0888, 0.6887, 0.1926], ["Si", 0.3184, 0.5581, 0.3404], ["Si", 0.0696, 0.9515, 0.3098], ["Si", 0.6956, 0.2913, 0.8334], ["O", 0.9723, 0.9334, 0.7948], ["O", 0.1363, 0.6416, 0.0252], ["O", 0.2498, 0.8242, 0.9516], ["Zr", 0.8416, 0.0567, 0.4614], ["O", 0.8939, 0.0431, 0.6235], ["Si", 0.3146, 0.9381, 0.9113], ["Si", 0.8109, 0.357, 0.1552], ["O", 0.5337, 0.9058, 0.4836], ["O", 0.3671, 0.0127, 0.0194], ["O", 0.8512, 0.3472, 0.2861], ["O", 0.6638, 0.583, 0.9207], ["O", 0.4729, 0.4165, 0.6222], ["O", 0.6816, 0.8048, 0.1705], ["O", 0.4617, 0.7612, 0.2145], ["O", 0.6612, 0.3779, 0.5099], ["Si", 0.7428, 0.7005, 0.4177], ["Si", 0.5864, 0.725, 0.2257], ["O", 0.2257, 0.0136, 0.8515], ["O", 0.7687, 0.571, 0.4228], ["O", 0.701, 0.8763, 0.7279], ["O", 0.9173, 0.3421, 0.0699], ["O", 0.9172, 0.0855, 0.0121], ["Zr", 0.539, 0.0627, 0.505], ["O", 0.9693, 0.9764, 0.3889], ["Si", 0.1269, 0.4153, 0.2469], ["Zr", 0.248, 0.1644, 0.8042], ["O", 0.5351, 0.0281, 0.6837], ["O", 0.5948, 0.6059, 0.1594], ["O", 0.9149, 0.2048, 0.4407], ["O", 0.1028, 0.9924, 0.6209], ["O", 0.6105, 0.4522, 0.3155], ["O", 0.6654, 0.3649, 0.7269], ["O", 0.9301, 0.1617, 0.2252], ["Zr", 0.0271, 0.464, 0.0092], ["O", 0.7528, 0.7629, 0.5389], ["O", 0.4088, 0.9045, 0.8275], ["Si", 0.9391, 0.2587, 0.322], ["O", 0.0637, 0.8246, 0.0583], ["Si", 0.5815, 0.3504, 0.6177], ["O", 0.9048, 0.5426, 0.9507], ["O", 0.5806, 0.996, 0.9802], ["O", 0.358, 0.7979, 0.4115], ["O", 0.7724, 0.4791, 0.1359], ["O", 0.174, 0.3699, 0.1246], ["Si", 0.1344, 0.7582, 0.958], ["Si", 0.5223, 0.1486, 0.7375], ["Zr", 0.9601, 0.2158, 0.9115], ["Si", 0.658, 0.4903, 0.4404], ["O", 0.5246, 0.3948, 0.1188], ["Si", 0.3469, 0.7852, 0.2768], ["O", 0.6417, 0.3466, 0.9439], ["O", 0.6208, 0.7139, 0.3576], ["O", 0.3881, 0.0864, 0.4132], ["O", 0.632, 0.1727, 0.8145], ["O", 0.3411, 0.9314, 0.5815], ["O", 0.5738, 0.7644, 0.8899], ["Si", 0.7821, 0.8642, 0.2542], ["O", 0.8244, 0.2697, 0.8478], ["O", 0.0853, 0.1852, 0.0634], ["Si", 0.7434, 0.7646, 0.6762], ["O", 0.7532, 0.9644, 0.3314], ["O", 0.0569, 0.5184, 0.2004]]}, "run_times": ["r²SCAN and HSE06 on the channel in our DFT code, 2 runs (3 to 12 atoms): 22 to 28 s each on 16 vCPUs (AMD EPYC, Intel Xeon).", "melt, quench and vibrations of the glass with PET-MAD, 6 runs (111 atoms): 1,100 to 2,789 s each on 4 vCPUs (AMD EPYC, Intel Xeon).", "r²SCAN relaxation of the glass in our DFT code, 6 runs (111 atoms): 137 to 367 s each on 16 vCPUs (AMD EPYC, Intel Xeon).", "levels of the glass in our DFT code, once with HSE06 and twice with dielectric-dependent PBE0, 6 runs (111 atoms): 236 to 490 s each on 16 vCPUs (AMD EPYC, Intel Xeon).", "melt and quench of the film with PET-MAD, 16 runs (132 atoms): 725 to 1,643 s each on 4 vCPUs (AMD EPYC, Intel Xeon).", "relaxation of the sheet on the film with PET-MAD and D3, 16 runs (168 atoms): 282 to 902 s each on 4 vCPUs (AMD EPYC, Intel Xeon).", "r²SCAN+rVV10 relaxation of the stack in our DFT code, 16 runs (168 atoms): 51 to 141 s each on 16 vCPUs (AMD EPYC, Intel Xeon)."]}